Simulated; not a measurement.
{"formula": "PbZrO3", "space_group": "Pm-3m", "property": "effective masses", "method": {"name": "r²SCAN without spin–orbit coupling or phonons, as the bare bands' conductivity masses, averaged over each edge's carriers at 300 K", "program": "The DFT code and BoltzTraP2 26.3.1", "known_error": "Without spin–orbit coupling, masses in compounds of Tl, Pb, Bi, Po or At can be far off, and in our tests on two lead chalcogenides were about four times the measured ones or more."}, "notes": ["The distance to the next band is the least at one k-point, among the states within 0.1 eV of the edge.", "Spin–orbit coupling on its heavy atoms can change the masses markedly.", "The remaining notes are on the crystal's structure and ground state.", "The gap in r²SCAN is typically 20 to 30% too narrow, by our tests.", "With spin–orbit coupling a gap in r²SCAN is usually too narrow, so it needn't be nearer the real one than the gap without."], "caution": "Some of these results are doubtful; see the notes after them.", "values": {"electron_mass_mₑ": 0.3, "electron_density_of_states_mass_mₑ": 0.64, "effective_density_of_conduction_states_at_300_K_per_cm3": 1.3e+19, "conduction_bottom_at": "X", "distance_to_the_next_conduction_band_eV": 1.34, "hole_mass_mₑ": 1.7, "hole_density_of_states_mass_mₑ": 8.3, "effective_density_of_valence_states_at_300_K_per_cm3": 6e+20, "valence_top_at": "M", "distance_to_the_next_valence_band_eV": 0.0}, "structure": {"cell": {"a": 4.16}, "sites": [["Pb", "1a", 0, 0, 0], ["Zr", "1b", 0.5, 0.5, 0.5], ["O", "3c", 0, 0.5, 0.5]], "relaxed_in": "r²SCAN", "starting_structure": "a calculated one from the Materials Project"}, "ground_state": {"method": "r²SCAN", "program": "dft", "energy_above_hull_meV_per_atom": 92, "magnetic_order": "none"}, "notes_on_the_results": {"notes": ["HSE06 puts the valence top at X, so the holes' masses may differ from these.", "The remaining notes are on the crystal's structure and ground state.", "Another structure of this formula, a measured one (COD 2003071) in space group Pbam, lies 58 meV per atom below the crystal."]}, "run_times": {"this_property": ["r²SCAN single point with band energies, 6 runs (5 atoms, 128 k-points): from 2 s (bands at 40 k-points) to 4 s (bands at 320 k-points) on 4 vCPUs (AMD EPYC), summing to 19 s.", "BoltzTraP2, band interpolation and Boltzmann transport (5 atoms, 4 bands, 482 irreducible k-points): 38 s on 4 vCPUs (AMD EPYC).", "Together these used 3.8 vCPU-minutes."]}}